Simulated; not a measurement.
{"formula": "Cr2GeC", "space_group": "P6_3/mmc", "property": "the elastic constants, and the bulk, shear and Young's moduli, in a hybrid", "method": {"name": "small strains in a hybrid, starting from the crystal as relaxed in r²SCAN0", "program": "dft", "run_in": "r²SCAN0", "in_general": "The crystal is strained slightly along each independent direction, in the hybrid that relaxed it and its own magnetic order. Each cell's atoms are relaxed on a coarse k-mesh, and r²SCAN's change of stress on a fine one corrects for that, except in a magnetic or correlated insulator, or where a strain nearly closes r²SCAN's gap. The moduli are Hill's means at 0 K. The DFT code relaxes the crystal and each strained cell's atoms, and gives the stresses. Our own scripts combine them and fit the constants.", "caveats": ["Those differ slightly, which adds to the error of any difference between the runs, and can by itself fail a check."]}, "caution": "Some of these results are doubtful; see the notes after them.", "values": {"bulk_modulus_in_GPa": 172, "shear_modulus_in_GPa": 102, "Young's_modulus_in_GPa": 255}, "structure": {"cell": {"a": 3.026, "c": 12.525}, "sites": [["Cr", "4f", "1/3", "2/3", 0.5857], ["Ge", "2c", "1/3", "2/3", 0.25], ["C", "2a", 0, 0, 0]], "relaxed_in": "r²SCAN0", "starting_structure": "a calculated one from the Materials Project"}, "notes_on_the_results": {"notes": ["The DFT code strained the relaxed crystal in r²SCAN0. Its largest moment is 2.51 μB. Its stresses are corrected for a coarse k-mesh by runs of r²SCAN. r²SCAN has next to no gap there, so that correction is rough. With unscreened exchange a metal's shear constants may be further off. HSE06 is poor for d metals. In a magnetic alloy or element, r²SCAN0 has several states of the d orbitals, and one of lower symmetry may lie below this one. In our tests in HSE06 one did in four of eight such metals, by 0.04 to 0.21 eV per atom.", "Elastic constants in GPa (atoms relaxed under strains of about 2%, x along a and y in the plane of a and b): C₁₁ = 310, C₁₂ = 136, C₁₃ = 90.7, C₃₃ = 298, C₄₄ = 114.", "A polycrystal, by Hill's mean: bulk modulus 172 GPa, shear modulus 102 GPa, Young's modulus 255 GPa, Poisson's ratio 0.25.", "With 243 k-points on the coarse mesh in place of 128, the bulk and shear moduli are 164 and 104 GPa, and single strains' stiffnesses move by up to 9%.", "Held at the hybrid's lattice and not its own, and with its atoms relaxed, r²SCAN gives a bulk modulus of 121 GPa and a shear modulus of 79.9 GPa."], "on_the_method": {"caveats": ["The DFT code strained the relaxed crystal in r²SCAN0. Its largest moment is 2.51 μB. Its stresses are corrected for a coarse k-mesh by runs of r²SCAN.", "With 243 k-points on the coarse mesh in place of 128, the bulk and shear moduli are 164 and 104 GPa, and single strains' stiffnesses move by up to 9%.", "r²SCAN has next to no gap there, so that correction is rough. With unscreened exchange a metal's shear constants may be further off. HSE06 is poor for d metals. In a magnetic alloy or element, r²SCAN0 has several states of the d orbitals, and one of lower symmetry may lie below this one. In our tests in HSE06 one did in four of eight such metals, by 0.04 to 0.21 eV per atom."]}}, "run_times": {"this_calculation": ["r²SCAN relaxation in a fixed cell for the elastic constants, 5 runs (8 atoms, 2,904 k-points, spin-polarised): from 77 s (3 steps) to 8.4 min (4 steps) on 16 vCPUs (AMD EPYC), summing to 19 min.", "r²SCAN0 relaxation in a fixed cell for the elastic constants, 5 runs (8 atoms, 128 k-points, spin-polarised): from 2.5 min (4 steps) to 10 min (6 steps) on 16 vCPUs, summing to 34 min.", "r²SCAN single point for the elastic constants, 9 runs (8 atoms, spin-polarised): from 8 s (128 k-points) to 20 s (243 k-points) on 4 vCPUs (Intel Xeon), summing to 2.2 min.", "r²SCAN single point for the elastic constants, 5 runs (8 atoms, 2,904 k-points, spin-polarised): 24 s to 1.9 min each on 16 vCPUs (AMD EPYC), summing to 5.0 min.", "r²SCAN0 single point for the elastic constants, 4 runs (8 atoms, 243 k-points, spin-polarised): 77 s to 4.9 min each on 16 vCPUs, summing to 10 min.", "Together these used 18 vCPU-hours."]}}